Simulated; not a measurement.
{"formula": "HfNb2Sn", "space_group": "P4/mmm", "property": "Bader charges", "method": {"name": "r²SCAN, with Bader's analysis of the density", "program": "our DFT code", "known_error": "In our tests on over 100 crystals, our DFT code's and VASP's mean charges of an element differed by 0.01 e in the median, and by about 0.3 e at most, in perchlorates, where our DFT code's match a calculation with all the electrons."}, "notes": ["A Bader charge is not an oxidation state: in a salt it's usually smaller, and in an alloy it also counts how the atoms share the space.", "Our own script averages the atoms' charges, and gives any maximum of the density on a bond between two like atoms of a non-metal or metalloid to those atoms.", "Electrons between the atoms, as in an electride, count as an atom's unless the density has a maximum there.", "The values leave out spin–orbit coupling."], "structure": {"cell": {"a": 4.107, "c": 4.637}, "sites": [["Hf", "1a", 0, 0, 0], ["Nb", "2e", 0, 0.5, 0.5], ["Sn", "1c", 0.5, 0.5, 0]], "relaxed_in": "r²SCAN", "starting_structure": "a calculated one from the Alexandria database"}, "values": {"mean_charges_e": {"Hf": 0.97, "Nb": 0.1, "Sn": -1.16}, "mean_basin_volumes_Å3": {"Hf": 16.0, "Nb": 19.0, "Sn": 24.2}}, "ground_state": {"method": "r²SCAN", "program": "our DFT code", "energy_above_hull_meV_per_atom": 59, "magnetic_order": "none"}, "run_times": {"this_property": ["Our DFT code, r²SCAN single point with Bader charges (4 atoms, 2,560 k-points): 41 s on 4 vCPUs (Intel Xeon)."]}}